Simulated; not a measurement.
{"formula": "Ca4YSe5", "space_group": "I4/m", "property": "orbital make-up of the electronic states", "method": {"name": "r²SCAN+rVV10, with Löwdin's projections of the states", "program": "our DFT code", "known_error": "In our tests on 61 crystals, our DFT code and VASP agreed within 0.05 eV on a centre and 1 point on a share nine times in ten, but another choice of orbitals often changes a share by 10 to 60% of itself, and typically moves a centre by 0.1 eV, or by 0.3 for an early metal's d and 0.7 for a metal's p."}, "notes": ["Our DFT code projects the states on free atoms' orbitals, made orthogonal by Löwdin's method, and our own script averages over energy, so counts and shares are approximate.", "A shell's centre is the mean energy of the middle 80% of its filled states, over all its element's atoms, and its marks are the means around their 10% and 90% points. Its count includes its share of the bonds, so a formally empty shell has one too.", "Energies are from the Fermi level, and states are counted down to −17 eV. A shell may have gaps between its marks, so its centre is a mean and needn't be a level. Weight in a distant band can pull a mark far out, and the centre too.", "Densities of states are of both spins, and are converged to about 5%, except beside narrow peaks and in dips. Those at the Fermi level are averaged over about 0.1 eV, so beside a steep edge they take in its tail.", "The rest of the states lies in shells that aren't named, such as most elements' outer s, or in no orbital, as between the atoms. Most metals' empty p shells aren't projected on, so their neighbours' counts and shares take in part of that weight.", "The empty d shell of Ca is projected on for the shares, and not for the counts.", "The d shells of Ca and Y are wide enough to take in part of the neighbours' states, so their weight in the filled states and at the Fermi level can be too high.", "These states are calculated without spin–orbit coupling, which would split Se 4p."], "caution": "The crystal's structure or ground state is in some doubt; see the notes after the results.", "structure": {"cell": {"a": 9.261, "c": 5.849}, "sites": [["Ca", "8h", 0.1994, 0.4012, 0], ["Y", "2a", 0, 0, 0], ["Se", "2b", 0, 0, 0.5], ["Se", "8h", 0.099, 0.704, 0]], "relaxed_in": "r²SCAN+rVV10", "starting_structure": "a calculated one from the Alexandria database"}, "values": {"filled_shells": {"Y 4d": {"electrons_per_atom": 2.1, "centre_eV": null, "lower_mark_eV": null, "upper_mark_eV": -0.2}, "Se 4p": {"electrons_per_atom": 5.2, "centre_eV": -4.53, "lower_mark_eV": -5.7, "upper_mark_eV": -3.7}}, "states_at_the_fermi_level_per_eV_per_atom": 0.25, "mean_states_per_eV_per_atom_in_ranges_from_the_fermi_level": {"−1.5 to 0 eV": 0.067, "−0.3 to 0 eV": 0.2, "0 to 0.3 eV": 0.28, "0 to 1.5 eV": 0.42}, "shares_at_the_fermi_level_percent": {"Ca 3d": 46, "Y 4d": 41, "Se 4p": 7, "the rest": 6}, "states_at_the_fermi_level_per_eV_per_atom_of_its_element": {"Ca 3d": 0.28, "Y 4d": 1.01, "Se 4p": 0.033}}, "ground_state": {"method": "r²SCAN+rVV10", "program": "our DFT code", "energy_above_hull_meV_per_atom": 16, "magnetic_order": "none"}, "notes_on_the_results": {"notes": ["Part of Y 4d lies far down, among the s bands, which pull its lower mark down to −11.7 eV, and can pull its centre too, which comes out at −4.44 eV, so neither is given as a value.", "Within 1.5 eV of the Fermi level the density of states, per eV and atom and averaged over about 0.1 eV, is highest (0.76) at the upper end of that range. Unaveraged, it is under 0.002, as in a gap or a very light band, from about −2.89 to −0.79 eV.", "The remaining notes are on the crystal's structure and ground state.", "Another structure of this formula, one from Alexandria in space group I4/mmm, lies 7 meV per atom below the crystal."]}, "run_times": {"this_property": ["Our DFT code, r²SCAN+rVV10 single point with density of states, 2 runs (10 atoms, 7×7×7 k-mesh, 13×13×13 k-mesh for the density of states): 58 to 84 s each on 16 vCPUs (Intel Xeon).", "Of these, the runs added for the analysis of the shells (methods run: r²SCAN+rVV10) used 15 vCPU-minutes.", "Of these, the runs added for the analysis of the Fermi level (methods run: r²SCAN+rVV10) used 22 vCPU-minutes.", "A calculation may also rest on runs that weren't added for it."]}}